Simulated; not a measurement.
{"formula": "Au", "space_group": "Im-3m", "property": "surface energy and work function", "of": {"face": "(1 1 0)", "termination": "Au, with Au at 2.32 Å beneath it as cut"}, "method": {"name": "r²SCAN on a slab", "program": "dft", "known_error": "In our r²SCAN tests, work functions were 0.2 eV too low on average and up to 0.7 (37 faces of 16 crystals), and five elements' mean surface energies within 21% of measurement; compounds' are untested."}, "notes": ["The surface stress is rough: in our test on one face of a metal, it went from 0.8 to 1.9 N/m with the mesh and the thickness.", "The cut breaks 52.6 Au–Au (2.84 to 3.28 Å) bonds per nm², for the two new faces together.", "The slab is bare and stoichiometric. A learned potential (PET-OMat) chose its cut and starting positions, from which r²SCAN relaxed it. A reconstruction may have been missed, and no other thickness was tried.", "The values leave out spin–orbit coupling."], "caution": "The crystal's structure or ground state is in some doubt; see the notes after the results.", "values": {"surface_energy_J_per_m2": 0.94, "work_function_eV": 5.11, "tensile_surface_stress_averaged_over_directions_N_per_m": 2.0, "outer_atoms_move_out_from_slab_middle_A": {"Au": -0.03}}, "measured": ["Measured on Au (fcc, Fm-3m): mean surface energy 1.4 J/m².", "Measured on Au (Fm-3m): mean surface energy 1.4 J/m² (solid-vapor).", "Measured on Au (Fm-3m): mean surface energy 1.37 J/m² (in ultra high vacuum or helium).", "Measured on Au (fcc, Fm-3m): work function 5.2 eV (single crystal, (110) face).", "Measured on Au (fcc, Fm-3m): work function 5.37 eV ((110) face)."], "structure": {"cell": {"a": 3.278}, "sites": [["Au", "2a", 0, 0, 0]], "relaxed_in": "r²SCAN", "starting_structure": "a calculated one from the Materials Cloud three-dimensional crystals database, as copied in the data set Massive Atomic Diversity", "slab": {"atoms": 7, "thickness_A": 16.2, "surface_cell": {"a": 2.84, "b": 2.84, "gamma": 109.5}}}, "ground_state": {"method": "r²SCAN", "program": "dft", "energy_above_hull_meV_per_atom": 20, "magnetic_order": "none"}, "notes_on_the_results": {"notes": ["The remaining notes are on the crystal's structure and ground state.", "Another structure of this formula, one from the Materials Project in space group Fm-3m, lies 20 meV per atom below the crystal."]}, "run_times": {"this_property": ["The learned potential PET-OMat, first guess at the structure, which DFT may not use (1 atom): 8 s on 4 vCPUs (AMD EPYC).", "The learned potential PET-OMat, screening and relaxations of candidate slabs, 3 runs (at most 112 atoms): from 17 s (1 face) to 62 s (7 faces) on 16 vCPUs (AMD EPYC), summing to 1.7 min.", "r²SCAN relaxation in a fixed cell, 5 runs (cell with vacuum): from 7 s (7 atoms, 169 k-points, 3 steps) to 56 s (24 atoms, 52 k-points, 7 steps) on 16 vCPUs, summing to 2.0 min.", "r²SCAN single point, 5 runs: from 16 s (2 atoms, 5,880 k-points) to 43 s (24 atoms, 120 k-points, cell with vacuum) on 16 vCPUs (AMD EPYC), summing to 2.1 min.", "r²SCAN single point, 5 runs: from 19 s (1 atom, 11,200 k-points) to 43 s (1 atom, 11,760 k-points) on 4 vCPUs (AMD EPYC), summing to 2.4 min.", "Together these used 1.7 vCPU-hours.", "These runs were for 5 cuts of its faces together."]}}